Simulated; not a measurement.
{"material": "P6₃/mmc InGaO₃(0001) on Fm-3m PoO₂(111)", "family": "junctions of semiconductors and insulators", "design": {"substrate": "PoO2", "film": "InGaO3", "fit": 1}, "method": "One abrupt interface between two stoichiometric slabs in vacuum, at 0 K, with the film strained to the substrate. Indices are on the axes of each space group's standard setting. Each crystal was relaxed beforehand in r²SCAN+rVV10 in VASP. The learned potential PET-MAD ranked its faces and endings, and with D3 chose the arrangement, and but for magnetic metals and some other magnets set the film's thinning and inner displacements and each slab's far face, which DFT holds as they are. r²SCAN+rVV10 in our DFT code (PAW, 480 eV, dipole correction) relaxed up to 6 Å on each side of the interface, and the same atoms of each slab alone, for up to three pairs of endings. The values are those of the pair with the highest work of separation less the cost of its two cuts, which is the potential's less what the bare slabs gain in DFT. Band edges are those of the unstrained bulk crystals in HSE06, plus any spin–orbit shift, lined up by the atoms' potentials in each slab's middle, and followed to the interface along any field there. The spin–orbit shifts of PoO₂ are HSE06's own, on that build. They're how far the whole zone's edges move, against the mean potential, when the coupling is turned on. The spin–orbit shifts of InGaO₃ are from r²SCAN in VASP.", "check_against_measurements": {"summary": "The valence offsets were compared with published measurements on 103 pairs, whatever face was measured, and the conduction offsets on 40, many of them derived from measured gaps. They were 0.91 and 0.93 eV off (root mean square). Half of the valence offsets were within 0.38 eV, but 19 missed by over 1 eV, and the worst by 3.9 eV. Sorted afterwards, those with a face that is said to be made neutral by a partly filled plane, or with a warning of a field, did no better than predicting no change, and those with a gap of over 6 eV were about 1.2 eV off. The work and the dipole are unchecked. About a fifth of the library was added after this comparison: most of its magnets, ordered alloys and semimetals, every crystal of over 24 atoms, and those with Pr, Nd or a noble gas.", "properties": {"valence offset": {"bar": "missed, with a mean error in a change of 0.92 eV, against a bar of 0.35 and 1.76 for predicting no change", "least_change_taken_as_resolved": "0.95 eV"}, "conduction offset": {"bar": "missed, with a mean error in a change of 0.70 eV, against a bar of 0.35 and 1.42 for predicting no change", "least_change_taken_as_resolved": "0.95 eV"}}}, "known_limit": "Our DFT code often warns that a k-mesh, which is shifted off Γ, lacks the crystal's symmetry. For 107 bulk crystals with that warning, the HSE06 gaps were within 0.1 eV of VASP's. Its effect on the slabs is untested.", "warnings": ["Nothing tests how far the two crystals would react in time, or whether this interface could be grown. Other faces, endings or oxygen contents can give very different values."], "caution": "Some of these results are doubtful; see the notes after them.", "substrate": {"formula": "PoO2", "space_group": "Fm-3m", "lattice_lengths_A": [5.439, 5.439, 5.439], "face": "(111)", "cells_in_the_ending": 1, "outer_planes_before_relaxing": "O, Po at 0.8 Å, O at 1.6 Å", "on_the_relaxed_bare_face": "each element's outermost atom lies at a depth of 0.0 Å for O and 1.2 Å for Po", "hse06_gap_eV": 1.88, "r2scan_rvv10_gap_without_spin_orbit_coupling_eV": 1.92, "spin_orbit_coupling_included": true, "bare_ionisation_energy_eV": 6.23, "bare_electron_affinity_eV": 4.35}, "film": {"formula": "InGaO3", "space_group": "P6_3/mmc", "lattice_lengths_A": [3.322, 3.322, 12.027], "face": "(0001)", "cells_in_the_ending": 2, "outer_planes_before_relaxing": "GaO, O₂ at 2.0 Å", "on_the_relaxed_bare_face": "each element's outermost atom lies at a depth of 0.0 Å for O, 0.7 Å for Ga and 3.5 Å for In", "note": "The lattice lengths are the unstrained crystal's, and the bare levels the strained film's.", "hse06_gap_eV": 3.29, "r2scan_rvv10_gap_without_spin_orbit_coupling_eV": 2.19, "spin_orbit_coupling_included": true, "bare_ionisation_energy_eV": 7.92, "bare_electron_affinity_eV": 4.63}, "fit": "4 cells of InGaO₃(0001) on 3 of PoO₂(111), with [2-1-10] along [1-21], in 38.4 Å² and 114 atoms; the film is strained by +0.3% and +0.3% in the plane and −0.1% along its normal", "values": {"valence_offset_eV": 0.32, "conduction_offset_eV": 1.73, "work_of_separation_J_per_m2": 1.33, "shortest_distance_across_A": 1.86, "interface_dipole_eV": 2.01, "alignment": "staggered (type II), with the lower conduction edge in PoO₂ and the higher valence edge in InGaO₃"}, "standard_errors": {}, "definitions": {"valence_offset_eV": "The film's valence edge less the substrate's.", "conduction_offset_eV": "The film's conduction edge less the substrate's.", "work_of_separation_J_per_m2": "The energy to part the interface into two relaxed slabs, with the film still strained.", "shortest_distance_across_A": "The shortest distance between an atom of the substrate and one of the film.", "interface_dipole_eV": "How far joining raises the film's levels against the substrate's, from where a common vacuum level puts them."}, "search": ["the learned potential PET-MAD, with D3's dispersion, relaxed 32 placings, and has a work of separation of 1.36 J/m² for this one", "PoO₂ ends, before relaxing and in one cell of its face, in O, Po at 0.8 Å, O at 1.6 Å", "InGaO₃(0001) is made neutral by a partly filled outer plane, and ends, before relaxing and in 2 cells of its face, in GaO, O₂ at 2.0 Å"], "other_endings": [], "bonding": "shortest distance across 1.86 Å (Ga–O, the film's atom first); contacts within 1.17 times their covalent radii and 0.7 Å of both atoms' shortest: Ga–O 5.2 per nm² at 1.86–1.89 Å, O–Po 5.2 per nm² at 2.22–2.28 Å", "structure": {"cell_A": [[0.0, 6.661, 0.0], [-5.769, -3.331, 0.0], [0.0, 0.0, 51.2]], "symbols": "O Po O O Po O O Po O O Po O O Po O O Po O O Po O O Po O O Po O O Po O O Po O O Po O O Po O O Po O O Po O O Po O O Po O O Po O Ga O O O In In O O Ga O Ga O O O In In O O Ga O Ga O O O In In O O O Ga Ga O O O In In O O Ga O Ga O O O In In O O Ga O Ga O O O In In O O O Ga", "substrate_atoms": 54, "positions_from_the_learned_potential_A": [[-3.96, 0.06, 6.71], [-1.77, 1.03, 7.48], [-3.99, 2.3, 8.31], [-1.86, 1.06, 9.74], [-3.98, 2.32, 10.59], [-3.81, -0.04, 11.38], [-3.85, 2.22, 13.0], [-3.85, 0.0, 13.78], [-1.92, 1.11, 14.57], [-3.85, 0.0, 16.14], [-1.92, 1.11, 16.92], [-3.85, 2.22, 17.71], [-1.93, 1.23, 19.23], [-3.76, 2.32, 19.96], [-3.6, -0.05, 21.05], [-4.32, 1.99, 22.83], [-3.82, -0.09, 23.22], [-1.26, 1.77, 24.86], [-0.12, 0.06, 6.71], [-3.69, 4.36, 7.48], [-0.15, 2.3, 8.31], [-3.78, 4.39, 9.74], [-0.13, 2.32, 10.59], [-5.73, 3.3, 11.38], [-5.77, -1.11, 13.0], [-5.77, 3.33, 13.78], [-3.85, 4.44, 14.57], [-5.77, 3.33, 16.14], [-3.85, -2.22, 16.92], [-5.77, -1.11, 17.71], [-3.91, 4.34, 19.26], [-0.1, 2.28, 20.01], [-0.15, 0.16, 20.94], [-5.75, -0.45, 22.56], [-5.77, 3.33, 23.32], [-3.96, -2.18, 23.28], [-2.04, 3.39, 6.71], [-5.62, 1.03, 7.48], [-2.07, -1.03, 8.31], [-5.7, 1.06, 9.74], [-2.05, -1.01, 10.59], [-1.88, 3.3, 11.38], [-1.92, 5.55, 13.0], [-1.92, 3.33, 13.78], [-5.77, 1.11, 14.57], [-1.92, 3.33, 16.14], [0.0, 4.44, 16.92], [-1.92, 5.55, 17.71], [-5.75, 1.07, 19.3], [-1.84, 5.56, 20.28], [-1.99, 3.23, 20.81], [-1.62, 5.28, 22.36], [-1.83, 3.37, 23.51], [-1.1, 4.84, 24.75], [-1.31, 3.24, 43.79], [-1.39, 1.58, 44.49], [-3.72, 1.58, 41.92], [-0.93, 3.25, 42.01], [-4.68, 3.25, 40.97], [-1.88, 1.58, 40.81], [-2.79, -0.08, 39.81], [-5.7, -1.75, 39.89], [-2.8, -0.09, 37.89], [-4.72, 3.24, 37.89], [-5.68, -1.75, 37.89], [-1.84, 1.58, 37.89], [-2.8, -0.09, 35.94], [-5.68, -1.75, 35.94], [-4.72, 3.24, 34.89], [-1.84, 1.58, 34.89], [-3.76, 1.58, 33.84], [-0.88, 3.25, 33.84], [-3.76, 1.58, 31.89], [-4.72, 3.24, 31.89], [-0.88, 3.24, 31.89], [-1.84, 1.58, 31.89], [-3.8, 1.59, 29.98], [-0.86, 3.24, 29.91], [-4.69, 3.24, 28.93], [-1.89, 1.58, 28.83], [-2.83, -0.09, 27.92], [-5.67, -1.72, 27.77], [-4.99, 3.24, 25.42], [-5.55, -1.67, 25.97], [-1.31, -0.09, 43.79], [-1.39, 4.91, 44.49], [-3.72, -1.75, 41.92], [-0.93, -0.08, 42.01], [-4.68, -0.09, 40.97], [-1.88, 4.91, 40.81], [-2.79, 3.25, 39.81], [-5.7, 1.58, 39.89], [-2.8, 3.24, 37.89], [-4.72, -0.09, 37.89], [-5.68, 1.58, 37.89], [-1.84, 4.91, 37.89], [-2.8, 3.24, 35.94], [-5.68, 1.58, 35.94], [-4.72, -0.09, 34.89], [-1.84, 4.91, 34.89], [-3.76, -1.75, 33.84], [-0.88, -0.09, 33.84], [-3.76, -1.75, 31.89], [-4.72, -0.09, 31.89], [-0.88, -0.09, 31.89], [-1.84, 4.91, 31.89], [-3.8, -1.76, 29.98], [-0.85, -0.09, 29.9], [-4.68, -0.09, 28.97], [-1.89, 4.91, 28.83], [-2.84, 3.25, 27.89], [-5.67, 1.54, 27.77], [-4.66, -0.09, 25.38], [-5.45, 1.5, 25.98]], "relaxed_positions_A": [[-3.96, 0.06, 6.71], [-1.77, 1.03, 7.48], [-3.99, 2.3, 8.31], [-1.86, 1.06, 9.74], [-3.98, 2.32, 10.59], [-3.81, -0.04, 11.38], [-3.85, 2.22, 13.0], [-3.85, 0.0, 13.78], [-1.92, 1.11, 14.57], [-3.85, 0.0, 16.14], [-1.92, 1.11, 16.92], [-3.85, 2.22, 17.71], [-1.95, 1.23, 19.21], [-3.78, 2.27, 19.97], [-3.59, -0.05, 20.98], [-4.28, 1.97, 22.71], [-3.79, -0.11, 23.17], [-1.16, 1.71, 24.72], [-0.12, 0.06, 6.71], [-3.69, 4.36, 7.48], [-0.15, 2.3, 8.31], [-3.78, 4.39, 9.74], [-0.13, 2.32, 10.59], [-5.73, 3.3, 11.38], [-5.77, -1.11, 13.0], [-5.77, 3.33, 13.78], [-3.85, 4.44, 14.57], [-5.77, 3.33, 16.14], [-3.85, -2.22, 16.92], [-5.77, -1.11, 17.71], [-3.89, 4.36, 19.27], [-0.09, 2.24, 20.02], [-0.15, 0.21, 20.9], [-5.74, -0.41, 22.48], [-5.72, 3.3, 23.27], [-3.94, -2.17, 23.15], [-2.04, 3.39, 6.71], [-5.62, 1.03, 7.48], [-2.07, -1.03, 8.31], [-5.7, 1.06, 9.74], [-2.05, -1.01, 10.59], [-1.88, 3.3, 11.38], [-1.92, 5.55, 13.0], [-1.92, 3.33, 13.78], [-5.77, 1.11, 14.57], [-1.92, 3.33, 16.14], [0.0, 4.44, 16.92], [-1.92, 5.55, 17.71], [-5.73, 1.09, 19.3], [-1.86, 5.5, 20.22], [-2.0, 3.19, 20.84], [-1.6, 5.29, 22.31], [-1.79, 3.39, 23.47], [-1.04, 4.85, 24.71], [-1.3, 3.23, 43.72], [-1.37, 1.56, 44.42], [-3.7, 1.56, 41.85], [-0.91, 3.23, 41.94], [-4.66, 3.23, 40.9], [-1.86, 1.56, 40.74], [-2.77, -0.1, 39.74], [-5.69, -1.77, 39.82], [-2.78, -0.1, 37.83], [-4.71, 3.23, 37.83], [-5.67, -1.77, 37.83], [-1.82, 1.56, 37.83], [-2.78, -0.11, 35.87], [-5.67, -1.77, 35.87], [-4.71, 3.23, 34.82], [-1.82, 1.56, 34.82], [-3.75, 1.56, 33.77], [-0.86, 3.23, 33.77], [-3.75, 1.56, 31.82], [-4.71, 3.23, 31.82], [-0.86, 3.23, 31.82], [-1.82, 1.56, 31.82], [-3.77, 1.57, 29.91], [-0.84, 3.23, 29.84], [-4.67, 3.23, 28.88], [-1.88, 1.56, 28.76], [-2.82, -0.1, 27.83], [-5.65, -1.74, 27.69], [-4.87, 3.22, 25.32], [-5.49, -1.71, 25.9], [-1.3, -0.1, 43.72], [-1.37, 4.89, 44.42], [-3.7, -1.77, 41.85], [-0.91, -0.1, 41.94], [-4.66, -0.1, 40.9], [-1.86, 4.89, 40.74], [-2.77, 3.23, 39.74], [-5.69, 1.56, 39.82], [-2.78, 3.23, 37.83], [-4.71, -0.11, 37.83], [-5.67, 1.56, 37.83], [-1.82, 4.89, 37.83], [-2.78, 3.23, 35.87], [-5.67, 1.56, 35.87], [-4.71, -0.1, 34.82], [-1.82, 4.89, 34.82], [-3.75, -1.77, 33.77], [-0.86, -0.1, 33.77], [-3.75, -1.77, 31.82], [-4.71, -0.11, 31.82], [-0.86, -0.1, 31.82], [-1.82, 4.89, 31.82], [-3.77, -1.78, 29.91], [-0.83, -0.11, 29.83], [-4.66, -0.11, 28.91], [-1.88, 4.89, 28.76], [-2.82, 3.22, 27.8], [-5.64, 1.53, 27.7], [-4.64, -0.11, 25.28], [-5.38, 1.5, 25.93]], "largest_force_eV_per_A": 0.057}, "notes_on_the_results": {"warnings": ["The slab of PoO₂ carries a field, by which its levels are put 0.17 eV lower at the interface than in its middle. The values are less sure for that.", "InGaO₃'s bare levels, and so the dipole, are those of its partly filled plane, and may be far from a real surface's. So may the line-up, where the crystals hardly bond.", "The joined cell has rearranged, moving an atom of O in PoO₂ by 1.3 Å, and another search could end elsewhere.", "PoO₂ relaxed to a volume 10% under that of the measured structure from which it started.", "The comparison with measurements had no search of the whole zone, and took every spin–orbit shift from r²SCAN, so it doesn't test how the edges of PoO₂ are found here."]}, "run_times": ["structure search with the learned potential PET-MAD and D3 (114 atoms): 402 s on 16 vCPUs (AMD EPYC).", "r²SCAN+rVV10 potentials and edges of a bulk crystal in our DFT code (3 atoms): 3 s on 16 vCPUs (AMD EPYC).", "HSE06 band edges of a bulk crystal in our DFT code (3 atoms): 12 s on 16 vCPUs (AMD EPYC).", "r²SCAN+rVV10 potentials and edges of a bulk crystal in our DFT code (10 atoms): 6 s on 16 vCPUs (AMD EPYC).", "HSE06 band edges of a bulk crystal in our DFT code (10 atoms): 8 s on 16 vCPUs (AMD EPYC).", "r²SCAN+rVV10 relaxation of a slab in our DFT code, 3 runs (54 to 114 atoms): 380 to 3,932 s each on 16 vCPUs (AMD EPYC, Intel Xeon).", "r²SCAN+rVV10 single point of a slab in our DFT code, 2 runs (54 to 114 atoms): 67 to 381 s each on 16 vCPUs (AMD EPYC).", "r²SCAN+rVV10 relaxation of a slab in our DFT code (60 atoms): 50 s on 16 vCPUs (AMD EPYC).", "r²SCAN+rVV10 single point of a slab in our DFT code (60 atoms): 24 s on 16 vCPUs (AMD EPYC).", "HSE06 band edges of PoO₂, at listed points and over the zone, in our DFT code (3 atoms): 7 s on 16 vCPUs (AMD EPYC).", "HSE06 band edges of PoO₂ over the zone, without and with spin–orbit coupling, each started from r²SCAN, in our DFT code (3 atoms): 23 s on 16 vCPUs (Intel Xeon).", "HSE06 band edges of InGaO₃, at listed points and over the zone, in our DFT code (10 atoms): 13 s on 16 vCPUs (AMD EPYC)."]}